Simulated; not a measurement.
{"formula": "Sr2BiSbO6", "space_group": "C2/m", "property": "Seebeck coefficient against doping and temperature", "of": {"carriers": "holes"}, "method": {"name": "Boltzmann equation at a constant relaxation time, on HSE06's bands with spin–orbit coupling, as our own script fitted them to its levels and r²SCAN's", "program": "The DFT code and BoltzTraP2 26.3.1", "known_error": "In our only tests with gaps over 1 eV in r²SCAN, on three oxides and TiCoSb, whose gaps reach 2.2 eV, it fell short of all 14 measured coefficients, typically by a third."}, "notes": ["BoltzTraP2 interpolated the bands from 505 k-points that symmetry leaves distinct, and misses further points near the edges by about 1 meV.", "Each mass is that of one parabolic band with as many holes and the same conductivity or Seebeck coefficient.", "The values without an axis are for grains of all orientations side by side. In so low a symmetry the axes are the conductivity's principal ones, which are found anew at each doping and temperature.", "While one sign of carrier conducts, the coefficient depends on how the relaxation time changes with energy, and not on its length. The second set of values has scattering in proportion to the density of states, which in doped crystals missed measurements by more, nearly always falling short, and sometimes had the wrong sign.", "The highest power factor is sought among the dopings of 10¹⁷ to 10²¹ per cm³ that give the coefficient the carriers' own sign, and leave the Fermi level within 0.5 eV of the gap.", "Doping only moves the Fermi level in the static crystal's bands, which is crude at 10²¹ per cm³. Phonon drag and polarons are left out, and whether the crystal can be so doped or so heated isn't calculated.", "The remaining notes are on the crystal's structure and ground state.", "With spin–orbit coupling a gap in r²SCAN is usually too narrow, so it needn't be nearer the real one than the gap without."], "values": {"net_doping_per_cm3": [1e+18, 1e+19, 1e+20, 1e+21], "seebeck_coefficient_microvolt_per_K": {"300 K": [601, 403, 213, 58], "600 K": [682, 484, 288, 107], "900 K": [725, 526, 329, 139]}, "seebeck_coefficient_with_scattering_by_density_of_states_microvolt_per_K": {"300 K": [548, 351, 171, 39], "600 K": [642, 444, 251, 76], "900 K": [688, 490, 293, 109]}, "seebeck_coefficient_by_axis_microvolt_per_K": {"best conducting": {"300 K": [603, 405, 215, 56], "600 K": [681, 482, 286, 101], "900 K": [720, 522, 324, 132]}, "second": {"300 K": [601, 403, 213, 54], "600 K": [677, 479, 282, 97], "900 K": [715, 517, 319, 126]}, "third": {"300 K": [587, 390, 202, 100], "600 K": [722, 525, 333, 178], "900 K": [791, 592, 396, 205]}}, "conductivity_over_relaxation_time_1e18_per_ohm_m_s": {"300 K": [0.03, 0.3, 3.0, 27], "600 K": [0.028, 0.28, 2.8, 25], "900 K": [0.026, 0.26, 2.6, 24]}, "conductivity_over_relaxation_time_by_axis_1e18_per_ohm_m_s": {"best conducting": {"300 K": [0.045, 0.45, 4.4, 40], "600 K": [0.042, 0.41, 4.1, 37], "900 K": [0.038, 0.38, 3.7, 33]}, "second": {"300 K": [0.04, 0.4, 3.9, 35], "600 K": [0.037, 0.37, 3.6, 32], "900 K": [0.033, 0.33, 3.2, 28]}, "third": {"300 K": [0.0064, 0.064, 0.6, 5.8], "600 K": [0.0063, 0.063, 0.63, 7.8], "900 K": [0.0076, 0.076, 0.77, 9.2]}}, "fermi_level_below_the_valence_band_top_eV": {"300 K": [-0.12, -0.06, 0.01, 0.15], "600 K": [-0.29, -0.17, -0.04, 0.14], "900 K": [-0.48, -0.3, -0.12, 0.11]}, "conductivity_mass_in_electron_masses": {"300 K": [0.93, 0.93, 0.94, 1.0], "600 K": [1.0, 1.0, 1.0, 1.1], "900 K": [1.1, 1.1, 1.1, 1.2]}, "seebeck_mass_in_electron_masses": {"300 K": [2.3, 2.3, 2.3, 2.0], "600 K": [2.2, 2.2, 2.1, 2.0], "900 K": [2.0, 2.0, 2.0, 1.8]}, "highest_power_factor_over_relaxation_time_1e10_W_per_m_K2_s": {"300 K": 15, "600 K": 33, "900 K": 47}, "doping_at_that_power_factor_per_cm3": {"300 K": 2e+20, "600 K": 5e+20, "900 K": 7e+20}, "seebeck_coefficient_at_that_power_factor_microvolt_per_K": {"300 K": 150, "600 K": 160, "900 K": 172}, "gap_of_these_bands_eV": 2.86}, "structure": {"cell": {"a": 10.149, "b": 5.91, "c": 5.977, "beta": 124.51}, "sites": [["Sr", "4i", 0.246, 0, 0.7297], ["Bi", "2a", 0, 0, 0], ["Sb", "2d", 0, 0.5, 0.5], ["O", "4i", 0.2732, 0, 0.173], ["O", "8j", 0.0576, 0.2641, 0.3309]], "relaxed_in": "r²SCAN", "starting_structure": "a calculated one from the Alexandria database"}, "ground_state": {"method": "r²SCAN", "program": "dft", "energy_above_hull_meV_per_atom": 18, "magnetic_order": "none"}, "notes_on_the_results": {"notes": ["The bands are r²SCAN's, corrected by a fit to HSE06's own levels at 56 k-points. Near the edges the fit misses a point that is left out of it by about 2 meV, on average.", "The bands have a gap of 2.86 eV, against a gap of 2.31 eV in r²SCAN with spin–orbit coupling.", "Within 0.3 eV of their top, the valence bands have maxima at the zone-boundary point k = (0.5, 0.5, −0.5) (2 valleys). Here k is in the reciprocal axes of the conventional cell. Valleys with a barrier of under 15 meV between them count as one.", "The remaining notes are on the crystal's structure and ground state.", "Another structure of this formula, one from Alexandria in space group P2_1/c, lies 13 meV per atom below the crystal.", "Without spin–orbit coupling, a wide gap in r²SCAN of an oxide of Bi is typically within about 10% of the measured edge of absorption."]}, "run_times": {"this_property": ["r²SCAN+SOC single point with band energies, 7 runs (10 atoms, 4×4×4 k-mesh): from 8 s (bands at 2 k-points) to 28 s (bands at 133 k-points) on 16 vCPUs (AMD EPYC), summing to 2.1 min.", "Gaussian-process model of a hybrid's correction to the bands, 3 runs: 1 s each on 4 vCPUs (Intel Xeon), summing to 3 s.", "HSE06+SOC single point with band energies, 2 runs (10 atoms, 3×3×3 k-mesh, light settings): 54 s (bands at 20 k-points) and 68 s (bands at 26 k-points) on 16 vCPUs (AMD EPYC).", "BoltzTraP2, band interpolation and Boltzmann transport (10 atoms, 2 bands, 505 irreducible k-points): 6 s on 4 vCPUs (Intel Xeon).", "BoltzTraP2, band interpolation and search for valleys (10 atoms, 2 bands, 505 irreducible k-points): 5 s on 4 vCPUs (Intel Xeon).", "Together these used 67 vCPU-minutes."]}}